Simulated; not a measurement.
{"formula": "KTbS2", "space_group": "R-3m", "property": "point defect", "of": {"defect": "Co on Tb's site"}, "method": {"name": "r²SCAN+rVV10 supercell at one k-point, searched from several starting structures in PBEsol, corrected for its size, and set against HSE06's band edges", "program": "VASP 6.6.1, with our DFT code for the band edges and the permittivity, and pydefect 0.10.1 for the correction", "known_error": "Twenty-nine levels of Ti to Cu, nearly all in tetrahedral semiconductors, were 0.2 eV from measured ones on average, but both in gaps of over 3.5 eV were 0.8 too high; formation energies were 0.5 eV off for Schottky and Frenkel pairs, nearly all in halides, and a like calculation of neutral oxygen vacancies was 0.8 eV off."}, "notes": ["Charges from +4 to −4 were calculated, in a supercell of 48 atoms whose images lie 11.1 Å apart. There, at one mean-value k-point, away from Γ, VASP relaxed 55 defect structures with PBEsol, and then, with r²SCAN+rVV10, the best at each charge that the defect held. A relaxation stops, often at its first step in the second functional, once it is predicted to gain under 4 meV more in the first or 8 meV in the second, and that gain is counted. One that runs out of steps may have up to 50 meV left. The size correction (after Kumagai and Oba) uses a static permittivity of 7.0 to 13.4 by axis.", "An electron that might trap itself beside it wasn't sought. Only the nearest neighbours are listed, so longer bonds may be left out.", "The remaining notes are on the crystal's structure and ground state.", "Tb is calculated as trivalent, with its 4f electrons held in the core, so their moment and levels are left out. Its PAW file is pslibrary's, regenerated with an added f projector that was set by agreement with VASP.", "The gap in r²SCAN+rVV10 is usually too narrow, but the 4f levels that are left out, above all Pr's and Tb's, can really lie inside a wide gap, and make the real one narrower still."], "caution": "Some of these results are doubtful; see the notes after them.", "values": {"stable_charges": null, "transition_levels": null, "formation_energy_with_fermi_level_at_valence_band_top_eV": null, "formation_energy_with_fermi_level_in_mid_gap_eV": null}, "structure": {"cell": {"a": 4.037, "c": 21.801}, "sites": [["K", "3a", 0, 0, 0], ["Tb", "3b", 0, 0, 0.5], ["S", "6c", 0, 0, 0.2351]], "relaxed_in": "r²SCAN+rVV10", "starting_structure": "a measured one from the Crystallography Open Database"}, "ground_state": {"method": "r²SCAN+rVV10", "program": "our DFT code", "energy_above_hull_meV_per_atom": 0, "magnetic_order_without_4f_moments": "none"}, "notes_on_the_results": {"notes": ["The band edges are HSE06's, by our DFT code, 3.2 eV apart. Aligned by the mean electrostatic potential, HSE06's valence-band top lies 0.36 eV below r²SCAN+rVV10's, and its conduction-band bottom 0.22 eV above r²SCAN+rVV10's, whose gap is 2.62 eV with the supercell's settings. The 4f electrons of Tb are held in the core, so any band edge, level or trapping that they would bring is left out. Unless it is said below, a deep level stays put while those edges move, so its depth changes by that edge's shift.", "The defect's levels aren't settled, since at a charge of −4 a run didn't finish or didn't settle.", "The study goes on without counting those runs of the defect, so none of the numbers below is settled. As the Fermi level rises through the gap, the defect's charge goes from +3 to +1, then 0, then −1, then −2. (+3/+1) lies 0.46 eV above the valence-band top and 2.73 eV below the conduction-band bottom. It takes more than one electron at once (negative U), and there the charge +2 lies 0.40 eV higher. (+1/0) lies 0.71 eV above the valence-band top and 2.48 eV below the conduction-band bottom. (0/−1) lies 1.09 eV above the valence-band top and 2.10 eV below the conduction-band bottom. (−1/−2) lies 2.60 eV above the valence-band top and 0.60 eV below the conduction-band bottom.", "At a charge of 0, it has 6 S at 2.44 Å, where Tb had 6 S at 2.77 Å. At a charge of −1, with three unpaired electrons and 91% of the atoms' spin on one Co, it has 6 S at 2.66 Å, where Tb had 6 S at 2.77 Å. At a charge of +1, with one unpaired electron and 82% of the atoms' spin on one Co, it has 6 S at 2.41 Å, where Tb had 6 S at 2.77 Å. At a charge of −2, with two unpaired electrons and 94% of the atoms' spin on one Co, it has 3 S at 2.28 to 2.31 Å, where Tb had 6 S at 2.77 Å (of which 3 S are now 3.64 to 3.82 Å away), and lies 1.1 Å off the site. At a charge of +3, with three unpaired electrons and 87% of the atoms' spin on one Co, it has 4 S at 2.22 to 2.28 Å, where Tb had 6 S at 2.77 Å (of which 2 S are now 3.39 Å away), and lies 1.1 Å off the site, and one S atom has moved 2.2 Å towards the defect's site, and two S have formed a bond of 2.10 Å.", "Formation energy, not settled: 1.36 eV with the Fermi level in mid-gap (0.22 eV at the valence-band top and −0.84 eV at the conduction-band bottom), under the conditions of growth that favour the defect most, with chemical potentials, counted from the elements at 0 K, of −0.80 eV for Co and −6.19 eV for Tb, in equilibrium with solid Co₃S₄ from the Materials Project, solid K₂S₃ from the Materials Project and solid K₂CoS₂ from the Materials Project. Where the energy is below zero, the defect would form until it had moved the Fermi level.", "At a charge of +1 the defect can capture an electron from the conduction-band bottom, which frees 2.48 eV. Its luminescence isn't settled, since its levels aren't, so these numbers are only for information. The atoms then move, by 1.6 amu^½ Å in mass-weighted distance, and give 0.39 eV to phonons, so the emission peaks at 2.10 eV. Of that relaxation, 0.23 eV is the correction for the cell's size, mostly for the ions' polarisation beyond it. The motion and its forces are only those within the cell. By the forces that set off that motion, the phonons' mean energy is 29 meV, and so the Huang–Rhys factor is 13. That makes the band 0.25 eV wide at half its height in the cold, and 0.35 eV at 300 K. The two states' parabolas cross 2.8 eV up, which is the classical barrier to capture without light. Any error in HSE06's gap passes into these energies.", "At a charge of −4 at least one starting structure didn't settle, or rearranged the whole cell, and is left out. Where Co has a partly filled d or f shell, its levels are less sure, since r²SCAN misplaces such a shell. The spin isn't settled, since with two unpaired electrons the charge of 0 lies only about 0.01 eV higher than with none."]}, "run_times": {"this_property": ["Our DFT code, r²SCAN single point, 2 runs (4 atoms): 6 s (108 k-points) and 8 s (400 k-points) on 4 vCPUs (AMD EPYC).", "Our DFT code, r²SCAN single point with band energies, 3 runs (4 atoms): from 5 s (108 k-points, bands at 8 k-points) to 7 s (196 k-points, bands at 4 k-points) on 4 vCPUs (AMD EPYC), summing to 19 s.", "Our DFT code, HSE06 single point (4 atoms, 108 k-points): 12 s on 16 vCPUs (AMD EPYC).", "Our DFT code, r²SCAN DFPT Γ-point phonons, permittivity and Born charges with their ground state (4 atoms, 108 k-points, 256-point k-mesh for the field's response in a reduced basis, 400-point k-mesh for the sum of the electric susceptibility): 2.7 min on 4 vCPUs (AMD EPYC).", "pydefect, finite-size charge corrections, 65 runs: 2 to 5 s each on 4 vCPUs, summing to 2.7 min.", "Its runs, timed or not, include those on the perfect crystal, and any on an element, but not those behind its hull of competing phases."]}}